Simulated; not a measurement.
{"formula": "LiNi3Cl8", "space_group": "C2/m", "property": "band gap", "method": {"name": "HSE06, without phonons or spin–orbit coupling", "program": "dft", "known_error": "In our tests HSE06 and r²SCAN disagreed on which magnets are half-metals, as on Co₂MnSi and Co₂FeSi, and we have no test of one spin's gap against measurement."}, "notes": ["HSE06 exaggerates a metal's splitting of the spins, and can make a half-metal of one that really has no such gap, or no moments.", "The calculation keeps the crystal's symmetry, so it could miss a gap that needs orbitals or charges to order, or atoms to pair.", "The remaining notes are on the crystal's structure and ground state.", "r²SCAN+U+rVV10 can choose the wrong magnetic order, or give one to a crystal that really has none."], "caution": "The crystal's structure or ground state is in some doubt; see the notes after the results.", "structure": {"cell": {"a": 12.042, "b": 6.886, "c": 6.851, "beta": 124.02}, "sites": [["Li", "2a", 0, 0, 0], ["Ni", "2b", 0, 0.5, 0], ["Ni", "4e", 0.25, 0.25, 0], ["Cl", "4i", 0.2471, 0, 0.2318], ["Cl", "4i", 0.2539, 0, 0.7583], ["Cl", "8j", 0.0098, 0.2622, 0.7685]], "relaxed_in": "r²SCAN+U+rVV10 (U = 2.4 eV on Ni)", "starting_structure": "a calculated one from the Alexandria database"}, "values": {"band_gap_eV": 0.0, "gap_of_one_spin_eV": 2.75, "sizes_of_the_largest_moments_within_atomic_spheres_μB": {"Ni": 1.66, "Cl": 0.15}}, "ground_state": {"method": "r²SCAN+U+rVV10", "program": "dft", "energy_above_hull_meV_per_atom": 57, "band_gap_eV": 0.0, "magnetic_order": "ferromagnetic", "kind_of_order_is_decided_in_this_method": false}, "notes_on_the_results": {"notes": ["It is a half-metal in HSE06: the minority spin has a gap of 2.75 eV, with the Fermi level about 0.5 eV above the gap's lower edge.", "In r²SCAN+U+rVV10 it is a half-metal too.", "The remaining notes are on the crystal's structure and ground state.", "The magnetic order is undecided, since the lowest states are too close to rank with confidence.", "The ground state's Fermi level lies about 0.3 eV below a gap of about 2.3 eV, with 1 hole between them for every 12 atoms.", "The crystal comes out as a metal with its U, which suits insulators: a U favours moments, and an order of charges or orbitals that would open a gap can be missed."]}, "run_times": {"this_property": ["HSE06 single point with band energies, 2 runs (12 atoms, 4×4×4 k-mesh, bands at 6 k-points, spin-polarised): 93 to 99 s each on 16 vCPUs (Intel Xeon).", "PBEsol+U single point, 2 runs (12 atoms, 16 k-points, spin-polarised): 6 to 7 s each on 4 vCPUs (Intel Xeon).", "PBEsol+U search for the lowest filling of the orbitals (12 atoms, 16 k-points, spin-polarised, light settings): 12 s on 4 vCPUs (Intel Xeon).", "Together these used 53 vCPU-minutes."]}}